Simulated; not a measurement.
{"reaction": "Pb(OtBu)4 → Pb(OH)(OtBu)3 + Me2C=CH2", "what": "Loss of an alkene from OtBu in tetrakis(tert-butoxo)lead, in the gas", "ligands": {"OtBu": "tert-butoxo", "OH": "hydroxo"}, "about": "Each species is calculated as one uncharged molecule in vacuum, in its lowest form found, whatever its form in a real solid, liquid or vapour. Molecules are chosen to fill series, and some have never been made.", "series": ["Loss of an alkene from OtBu in M(OtBu)4, in the gas", "Loss of an alkene from X in PbX4, in the gas"], "method": {"program": "The DFT code, in Gaussian basis sets, with all electrons and scalar relativity (X2C).", "structures": "Shapes, conformers and spins were searched with the learned potential OrbMol-v2. The lowest few of each spin were then relaxed in PBE0-D3(BJ), which also gave the harmonic vibrations. That used x2c-TZVPPall on C and H, and the energies' basis on other atoms.", "energies": "Single points on those structures, each with a search for lower electronic states, in x2c-TZVPPall (quadruple zeta from K on) with added diffuse functions, and with no counterpoise correction. Open shells are unrestricted, and so is a singlet where that lowers it. Each species has the spin that is lowest in ωB97M-V, which is the main method. ωB97M(2) is a double hybrid.", "thermal_terms": "An ideal gas at 1 bar, of rigid rotors with PBE0-D3(BJ)'s unscaled harmonic vibrations. The entropy of modes under about 100 cm⁻¹ is damped by Grimme's formula. Only one conformer counts, so entropies and free energies of floppy molecules are rough. All the methods share these terms, and the spin–orbit shift.", "charges_and_bond_orders": "Intrinsic charges and spin populations come from the DFT code's own form of intrinsic atomic orbitals, and bond orders are Wiberg–Mayer indices in similar orbitals.", "spin_orbit_coupling": "Its shift is that of self-consistent two-component PBE0, in a triple-zeta basis with spin–orbit core potentials on heavy atoms. A light degenerate radical has its first-order lowering instead, and a free F, Cl or Br atom has its hydride's shift plus that lowering (an atom's from the DFT code's built-in PBE atom)."}, "check_against_measurements": "This kind of step is unchecked, as the check had no such case. On 16 measured enthalpies of reductive elimination (of H2, CH4, SiH4 or a halogen, mostly from groups 13 and 14), ωB97M-V is off by a mean of 11 kJ/mol (3.7%), and passes the marks that were set beforehand.", "check_of_the_search": "Of 139 random reactions that were searched again, with 2.5 times the effort and other random starts, 0 of 263 species and 2 of 32 saddles came out over 4 kJ/mol lower. The largest fall in a barrier was 41 kJ/mol (13%). The reaction enthalpies moved by a mean of 0.1 kJ/mol (0.04%). That leaves out 1 whose repeat hadn't ended.", "products_less_reactants": {"enthalpy_at_298_K_kJ_per_mol": {"ωB97M-V": 74.7, "PBE0-D3(BJ)": 76.4, "r²SCAN-D4": 75.5, "ωB97M(2)": 77.4}, "agreement": "The 4 values agree on its sign. They span 3 kJ/mol, or 4% of ωB97M-V's.", "its_parts_kJ_per_mol": {"ωB97M-V electronic energy": 83.6, "spin–orbit shift": 0.2, "PBE0-D3(BJ) zero-point energy": -11.7, "heating to 298 K": 2.5}, "PBE0-D3(BJ)_entropy_at_298_K_J_per_mol_K": 214, "ωB97M-V_Gibbs_energy_at_1_bar_kJ_per_mol": {"298 K": 11, "500 K": -35, "700 K": -81}, "D3(BJ)_dispersion's_part_of_PBE0's_value_kJ_per_mol": 25.0}, "barrier": {"path": "One step, in the reactant's spin, in which a hydrogen moves from the alkyl group's second carbon to the ligand's donor atom, whose bond to that group breaks. No other mechanism was searched, and one may be faster.", "search": "It's the lowest found in 48 tries with the learned potential OrbMol-v2, refined in ωB97M-V. It was followed downhill to both sides in ωB97M-V too.", "check_against_measurements": "This kind of step is unchecked, as the check had no such case. A check on 9 measured activation energies (of β-hydride elimination from alkyls of B, Al and Ga, and of the decay of SiH4, Si2H6 and GeH4) missed its marks, as only 5 gave a saddle in PBE0. With ωB97M-V added for such saddles, 9 of the same cases give one, and ωB97M-V is off by a mean of 10 kJ/mol (6.3%), and most on Si2H6, whose saddle lies under its products. Its changes between like molecules are 83% off, and too few are clear for a verdict.", "notes": ["PBE0-D3(BJ) gave no saddle here that could be followed down to both sides, so for this barrier the structures and vibrations of the saddle and the reactants are ωB97M-V's."], "from_the_separate_reactants_to_the_saddle_without_tunnelling": {"enthalpy_at_298_K_kJ_per_mol": {"ωB97M-V": 234.6, "PBE0-D3(BJ)": 223.5, "r²SCAN-D4": 209.4, "ωB97M(2)": 232.5}, "agreement": "The 4 values agree on its sign. They span 25 kJ/mol, or 11% of ωB97M-V's.", "its_parts_kJ_per_mol": {"ωB97M-V electronic energy": 254.1, "spin–orbit shift": 0.0, "ωB97M-V zero-point energy": -21.0, "heating to 298 K": 1.4}, "ωB97M-V_entropy_at_298_K_J_per_mol_K": 27, "ωB97M-V_Gibbs_energy_at_1_bar_kJ_per_mol": {"298 K": 227, "500 K": 221, "700 K": 216}, "D3(BJ)_dispersion's_part_of_PBE0's_value_kJ_per_mol": 3.6}, "saddle_in_ωB97M-V_with_PBE0's_charges_and_orders": {"imaginary_wavenumber_cm⁻¹": 1561, "breaking": [{"bond": "C–H", "length_Å": 1.295, "order": 0.48}, {"bond": "O–C", "length_Å": 2.118, "order": 0.3}], "forming": [{"bond": "O–H", "length_Å": 1.341, "order": 0.31}], "moving_hydrogen's_intrinsic_charge_e": 0.33, "centre's_intrinsic_charge_e": 1.55, "atoms_Å": "Pb 0.000 0.000 0.000; C 2.407 -1.402 -2.345; C 1.132 -0.680 -2.772; C 1.334 0.011 -4.117; C -0.034 -1.659 -2.853; O 0.847 0.372 -1.847; H 2.675 -2.180 -3.061; H 2.269 -1.866 -1.367; H 3.232 -0.691 -2.282; H 0.422 0.532 -4.410; H 2.140 0.741 -4.043; H 1.590 -0.712 -4.892; H 0.140 -2.409 -3.627; H -0.960 -1.129 -3.080; H -0.162 -2.189 -1.906; C 2.998 2.359 -0.051; C 1.966 3.184 0.635; C 1.132 4.081 -0.211; C 1.977 3.314 2.038; O 0.490 1.698 0.956; H 3.811 3.033 -0.340; H 2.598 1.889 -0.948; H 3.405 1.602 0.615; H 1.742 4.956 -0.458; H 0.249 4.419 0.326; H 0.840 3.592 -1.137; H 1.458 4.159 2.474; H 1.143 2.328 1.943; H 2.847 2.949 2.570; C -0.511 -1.756 2.705; C 0.124 -2.592 1.598; C -0.940 -3.386 0.847; C 1.178 -3.526 2.181; O 0.837 -1.755 0.680; H -1.306 -1.121 2.302; H 0.242 -1.127 3.182; H -0.963 -2.393 3.467; H -1.465 -4.066 1.521; H -1.673 -2.713 0.399; H -0.474 -3.976 0.058; H 1.664 -4.082 1.380; H 0.725 -4.236 2.875; H 1.937 -2.951 2.712; C -2.438 1.805 -1.236; C -2.930 0.720 -0.281; C -4.246 0.135 -0.782; C -3.096 1.285 1.127; O -2.018 -0.381 -0.255; H -2.234 1.379 -2.219; H -1.520 2.266 -0.858; H -3.181 2.597 -1.343; H -4.569 -0.669 -0.121; H -5.024 0.898 -0.812; H -4.115 -0.275 -1.783; H -2.145 1.681 1.493; H -3.435 0.501 1.805; H -3.828 2.095 1.141"}}, "rates": {"method": "Transition-state theory for this one path, with no tunnelling or recrossing. It's capped where the step or its reverse would outrun the collisions of hard spheres 5 Å across. It's the forward rate alone, in the high-pressure limit, so a small molecule at a reactor's pressure can be far slower, and a surface far faster. The rates aren't checked against measurements, and an error of 10 kJ/mol changes one 8-fold at 300 °C. The methods share their entropies, whose error can be tenfold too, and isn't in the spread.", "200 °C": {"log10_of_the_rate_per_s": {"ωB97M-V": -11.5, "PBE0-D3(BJ)": -10.3, "r²SCAN-D4": -8.7, "ωB97M(2)": -11.3}, "spread_across_methods_in_powers_of_ten": 2.8, "in_ωB97M-V": {"set_by": "the saddle", "ΔH_kJ_per_mol": 235, "log10_of_the_prefactor_of_exp(−ΔH/RT)_per_s": 14.4}}, "300 °C": {"log10_of_the_rate_per_s": {"ωB97M-V": -6.9, "PBE0-D3(BJ)": -5.9, "r²SCAN-D4": -4.6, "ωB97M(2)": -6.7}, "spread_across_methods_in_powers_of_ten": 2.3, "in_ωB97M-V": {"set_by": "the saddle", "ΔH_kJ_per_mol": 235, "log10_of_the_prefactor_of_exp(−ΔH/RT)_per_s": 14.5}}, "400 °C": {"log10_of_the_rate_per_s": {"ωB97M-V": -3.7, "PBE0-D3(BJ)": -2.8, "r²SCAN-D4": -1.7, "ωB97M(2)": -3.5}, "spread_across_methods_in_powers_of_ten": 2.0, "in_ωB97M-V": {"set_by": "the saddle", "ΔH_kJ_per_mol": 236, "log10_of_the_prefactor_of_exp(−ΔH/RT)_per_s": 14.6}}}, "species": [{"species": "Pb(OtBu)4", "name": "tetrakis(tert-butoxo)lead", "formula": "C16H36O4Pb", "spin": "singlet", "starts_relaxed": {"by the learned potential": 48, "by DFT, until clearly higher": 2}, "in_PBE0-D3(BJ)": {"bonds_to_the_centre": [{"ligand": "OtBu", "count": 4, "distances_Å": {"Pb–O": 2.064}, "bond_order": 0.7, "relaxed_force_constant_N_per_m": 242, "ligand's_intrinsic_charge_e": -0.39}], "angles_degrees": {"O–Pb–O": [108, 109, 112]}, "centre's_charge_e": {"intrinsic": 1.56, "Bader": 2.03}, "dipole_moment_D": 0.03, "highest_filled_level_eV": -7.41, "orbital_gap_eV": 4.85, "zero_point_energy_kJ_per_mol": 1315.2, "entropy_at_298_K_J_per_mol_K": 770, "strongest_harmonic_infrared_bands_[cm⁻¹,km/mol]": [[951, 361], [1208, 544], [1389, 136], [3136, 177], [3138, 111]], "atoms_Å": "Pb 0.000 0.000 0.000; C 2.468 -1.179 -2.342; C 1.127 -0.595 -2.759; C 1.234 0.084 -4.119; C 0.058 -1.677 -2.796; O 0.757 0.453 -1.866; H 2.797 -1.948 -3.045; H 2.397 -1.633 -1.350; H 3.226 -0.394 -2.313; H 0.270 0.505 -4.407; H 1.966 0.892 -4.077; H 1.547 -0.632 -4.882; H 0.281 -2.425 -3.559; H -0.920 -1.242 -3.008; H 0.005 -2.203 -1.837; C 2.655 1.590 1.028; C 1.406 2.456 1.106; C 1.299 3.355 -0.118; C 1.420 3.286 2.384; O 0.236 1.650 1.217; H 3.560 2.201 1.056; H 2.678 1.026 0.090; H 2.684 0.885 1.860; H 2.162 4.021 -0.191; H 0.397 3.966 -0.055; H 1.254 2.756 -1.030; H 2.270 3.971 2.388; H 0.501 3.868 2.462; H 1.491 2.633 3.255; C 1.586 -3.265 2.308; C 0.427 -2.447 1.752; C -0.180 -1.584 2.848; C -0.627 -3.356 1.138; O 1.017 -1.637 0.738; H 2.339 -2.606 2.741; H 2.052 -3.845 1.510; H 1.235 -3.953 3.080; H -0.532 -2.196 3.681; H 0.555 -0.872 3.226; H -1.044 -1.028 2.470; H -1.439 -2.765 0.708; H -1.054 -4.024 1.889; H -0.182 -3.965 0.349; C -4.260 -0.113 -0.586; C -2.983 0.574 -0.121; C -3.161 1.155 1.274; C -2.583 1.663 -1.108; O -2.009 -0.466 -0.091; H -4.518 -0.924 0.095; H -4.122 -0.531 -1.584; H -5.090 0.596 -0.614; H -2.233 1.616 1.618; H -3.944 1.917 1.285; H -3.440 0.365 1.974; H -2.371 1.231 -2.087; H -1.691 2.193 -0.759; H -3.376 2.405 -1.217"}}, {"species": "Pb(OH)(OtBu)3", "name": "tris(tert-butoxo)(hydroxo)lead", "formula": "C12H28O4Pb", "spin": "singlet", "starts_relaxed": {"by the learned potential": 48, "by DFT, until clearly higher": 2}, "in_PBE0-D3(BJ)": {"bonds_to_the_centre": [{"ligand": "OH", "count": 1, "distances_Å": {"Pb–O": 2.062}, "bond_order": 0.71, "relaxed_force_constant_N_per_m": 262, "ligand's_intrinsic_charge_e": -0.44}, {"ligand": "OtBu", "count": 3, "distances_Å": {"Pb–O": 2.058}, "bond_order": 0.72, "relaxed_force_constant_N_per_m": 251, "ligand's_intrinsic_charge_e": -0.39}], "angles_degrees": {"O–Pb–O": [102, 109, 110, 111, 112, 114]}, "centre's_charge_e": {"intrinsic": 1.6, "Bader": 2.04}, "dipole_moment_D": 1.16, "highest_filled_level_eV": -7.6, "orbital_gap_eV": 4.9, "zero_point_energy_kJ_per_mol": 1020.2, "entropy_at_298_K_J_per_mol_K": 695, "strongest_harmonic_infrared_bands_[cm⁻¹,km/mol]": [[898, 108], [948, 221], [1207, 376], [1390, 108], [3137, 134]], "atoms_Å": "Pb 0.000 0.000 0.000; O -1.920 0.747 0.103; H -2.350 0.335 0.859; C 1.409 -1.421 2.955; C 0.994 -2.269 1.761; C 0.545 -3.652 2.216; C 2.137 -2.389 0.764; O -0.159 -1.706 1.139; H 1.704 -0.419 2.631; H 0.577 -1.329 3.655; H 2.254 -1.871 3.479; H 1.355 -4.167 2.735; H 0.239 -4.251 1.358; H -0.304 -3.564 2.896; H 1.814 -2.938 -0.123; H 2.990 -2.909 1.203; H 2.488 -1.399 0.454; C 2.681 3.194 1.072; C 2.018 2.273 0.054; C 3.063 1.628 -0.844; C 0.999 3.045 -0.770; O 1.375 1.277 0.848; H 1.928 3.645 1.719; H 3.232 3.989 0.566; H 3.377 2.628 1.692; H 2.590 0.946 -1.555; H 3.779 1.066 -0.241; H 3.610 2.383 -1.412; H 1.469 3.877 -1.297; H 0.210 3.440 -0.129; H 0.547 2.398 -1.530; C -1.225 -1.959 -2.369; C -0.428 -0.782 -2.911; C -1.350 0.370 -3.281; C 0.398 -1.216 -4.116; O 0.542 -0.345 -1.960; H -0.556 -2.756 -2.042; H -1.898 -2.359 -3.129; H -1.844 -1.652 -1.519; H -1.924 0.700 -2.412; H -2.056 0.071 -4.058; H -0.764 1.212 -3.654; H 1.065 -2.034 -3.843; H -0.254 -1.550 -4.926; H 1.002 -0.383 -4.477"}}, {"species": "Me2C=CH2", "name": "isobutene", "formula": "C4H8", "smiles": "C=C(C)C", "spin": "singlet"}], "run_times": ["search over shapes, conformers and spins, with the learned potential OrbMol-v2, 3 runs (12 to 57 atoms): 18 to 886 s each on 4 vCPUs (AMD EPYC, Intel Xeon).", "PBE0-D3(BJ) relaxations and vibrations, in the DFT code, 2 runs (45 to 57 atoms): 866 to 875 s each on 32 vCPUs (AMD EPYC).", "single points in four functionals, with PBE0's charges and bond orders, in the DFT code, 4 runs (45 to 57 atoms): 259 to 430 s each on 32 vCPUs (AMD EPYC).", "PBE0-D3(BJ) relaxations and vibrations, in the DFT code (12 atoms): 16 s on 4 vCPUs (AMD EPYC).", "single points in four functionals, with PBE0's charges and bond orders, in the DFT code (12 atoms): 53 s on 4 vCPUs (AMD EPYC).", "PBE0 single points without and with spin–orbit coupling, in the DFT code, 4 runs (45 to 57 atoms): 44 to 78 s each on 16 vCPUs (AMD EPYC).", "PBE0 single points without and with spin–orbit coupling, in the DFT code (12 atoms): 4 s on 4 vCPUs (AMD EPYC).", "search for the saddle point, with the learned potential OrbMol-v2 (57 atoms): 1,968 s on 4 vCPUs (Intel Xeon).", "PBE0-D3(BJ) saddle search and vibrations, in the DFT code (57 atoms): 7,517 s on 32 vCPUs (AMD EPYC).", "ωB97M-V saddle search, relaxations and vibrations, in the DFT code (57 atoms): 292 s on one H200."]}